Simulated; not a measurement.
{"formula": "CaPtSi3", "space_group": "I4mm", "property": "phonon-limited electrical resistivity", "method": {"name": "Harmonic phonons and their coupling to the electrons by linear response in r²SCAN, without spin–orbit coupling, and then the Boltzmann equation, whose result our own script scales to the converged plasma energy", "program": "dft", "known_error": "In our tests it gave 0.35 to 1.6 times the measured resistivities of 37 compounds, and typically 0.85 times."}, "notes": ["The mesh of phonons stands for a supercell 12 Å wide. The electrons' smearing of 0.4 eV, with which the phonons were calculated, can hide a weak charge-density wave. For the sums over the Fermi surface, the phonons and their coupling were interpolated onto a much denser mesh.", "The resistivity that is given without an axis is the inverse of the conductivity's mean over directions, the mean free path is a mean too, and the plasma energy a root mean square.", "Spin–orbit coupling is left out, which may matter with Pt.", "In our tests on 20 superconductors, λ in r²SCAN was typically 1.5 times the value inferred from experiment."], "caution": "Some of these results are doubtful; see the notes after them.", "structure": {"cell": {"a": 4.224, "c": 9.851}, "sites": [["Ca", "2a", 0, 0, 0], ["Pt", "2a", 0, 0, 0.358], ["Si", "2a", 0, 0, 0.5994], ["Si", "4b", 0, 0.5, 0.2407]], "relaxed_in": "r²SCAN", "starting_structure": "a calculated one from the Materials Project"}, "values": {"resistivity_300K_microohm_cm": 23, "resistivity_by_axis_300K_microohm_cm": {"a": 22, "c": 28}, "resistivity_rise_300K_percent_per_K": 0.39, "resistivity_77K_microohm_cm": 2.9, "resistivity_of_8nm_wire_along_best_of_three_axes_300K_microohm_cm": 39, "current_weighted_mean_free_path_300K_nm": 7.8, "drude_lifetime_300K_fs": 9.0, "electronic_thermal_conductivity_by_wiedemann_franz_300K_W_per_m_K": 31, "plasma_energy_eV": 4.8, "plasma_energy_by_axis_eV": {"a": 5.1, "c": 4.3}, "root_mean_square_fermi_speed_1e6_m_per_s": 0.76, "states_of_both_spins_at_fermi_level_per_eV_per_atom": 0.27, "electron_phonon_coupling_lambda": 0.51, "transport_electron_phonon_coupling": 0.5, "phonon_energy_below_which_half_of_the_transport_coupling_lies_meV": 20, "phonon_energy_below_which_half_of_the_resistivity_at_77K_lies_meV": 16}, "ground_state": {"method": "r²SCAN", "program": "dft", "energy_above_hull_meV_per_atom": 12, "magnetic_order": "none"}, "notes_on_the_results": {"notes": ["In μΩ cm, the resistivity is 1207 times the transport coupling, λ_tr, over the square of the plasma energy in eV, times 0.92 for how fully 300 K excites the phonons, and times 0.98 for the rest: the current favours the states that scatter least, and the bands change within kT of the Fermi level. The rise with temperature and the value at 77 K are by Ziman's formula, which at 77 K lay 10 to 80% above the full Boltzmann equation in our tests.", "The wire is a square one along a, the best of three directions at right angles, whose walls scatter every electron diffusely. Wires in other directions may differ: in our two tests on cubic metals, they gave up to 7% more in NiAl, and about twice as much in ReO₃.", "The mean free path isn't scaled to the converged plasma energy, and its convergence with the mesh for the Fermi surface wasn't checked. With an eighth of the points on the mesh for the Fermi surface, the resistivity comes out within 1%, and the wire's differs by under 1%. The full mesh's density of states is within 3% of the converged one. The phonons' own mesh wasn't refined. At q = (0.5, 0, 0.5) in the reciprocal axes of the cell that is given, where a distortion would double the primitive cell, the phonons are merely interpolated, so an instability there could be missed."]}, "run_times": {"this_property": ["r²SCAN single point, 2 runs (5 atoms): 6 s (128 k-points) and 11 s (972 k-points) on 4 vCPUs (Intel Xeon).", "r²SCAN relaxation (5 atoms, 512 k-points, 4 steps): 13 s on 4 vCPUs (Intel Xeon).", "r²SCAN DFPT electron–phonon coupling with its ground state, Boltzmann resistivity and Eliashberg equations (5 atoms, 432 k-points, 16-point q-mesh, 8,192-point fine k- and q-mesh): 31 min on 16 vCPUs (AMD EPYC).", "Together these used 8.4 vCPU-hours."]}}